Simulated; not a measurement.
{"formula": "RbAg4Cu3F12", "space_group": "Im-3", "property": "magnetic ground state among collinear orders", "method": {"name": "r²SCAN+U (U = 3 eV on Cu)", "program": "dft", "known_error": "It can choose the wrong order, or give one to a crystal that really has none, and on three antiferromagnets of divalent Cu in our tests, r²SCAN with a U made the strongest coupling 1.3 to 1.9 times the measured one. Its competing phases and elements may have used any of our builds. Put on one zero, their energies agreed within 0.13 meV per atom in nine of ten, but about one magnetic run in fifty ended in another state."}, "notes": ["The moments are spins alone, and a site's is that within a sphere whose radius is about 0.4 of its atom's shortest bond."], "caution": "Some of these results are doubtful; see the notes after them.", "structure": {"cell": {"a": 8.361}, "sites": [["Rb", "2a", 0, 0, 0], ["Ag", "8c", 0.25, 0.25, 0.25], ["Cu", "6b", 0, 0.5, 0.5], ["F", "24g", 0, 0.1573, 0.3372]], "relaxed_in": "r²SCAN+U (U = 3 eV on Cu)", "starting_structure": "a calculated one from the Alexandria database"}, "values": {"magnetic_order": "ferromagnetic", "kind_of_order_is_decided_in_this_method": true, "net_moment_μB_per_formula_unit": 4.0, "magnetisation_T": 0.16, "site_moments_μB": {"Ag": 0.18, "Cu": 0.76, "F": 0.08}, "spin_polarisation_at_fermi_level_percent": -97, "whole_band_gap_of_the_insulating_spin_eV": 2.26, "list_of_orders": [{"order": "parallel spins", "energy_meV_per_magnetic_atom": 0}, {"order": "spins opposed in 2/3 of the Cu–Cu pairs at 4.18 Å", "energy_meV_per_magnetic_atom": 4.3}, {"order": "parallel spins with the moments on Ag reversed", "energy_meV_per_magnetic_atom": 12.0}, {"order": "spins opposed in all of the Cu–Cu pairs at 4.18 Å", "energy_meV_per_magnetic_atom": 13.7}]}, "ground_state": {"method": "r²SCAN+U", "program": "dft", "energy_above_hull_meV_per_atom": 40}, "notes_on_the_results": {"notes": ["By their coarse meshes of k-points, the list's energies can be several meV off.", "The polarisation is averaged over about 0.1 eV, and is negative since it favours the minority spin.", "This is the lowest state found from 14 collinear starts. The list's distances and energies, per Cu, are from rougher runs with fewer k-points, on the structure relaxed from parallel spins. With the full k-points, and relaxed only where that promised a gain, the best other state lies 4.3 meV per Cu higher. The list leaves out further states, from +12.0 up.", "The electrons with a U may settle in several states, and this is the lowest that a search found in this cell.", "The ground state's Fermi level lies about 0.2 eV below a gap of about 1.6 eV, with 1 hole between them for every 20 atoms. A functional without exact exchange, or a high symmetry, can spread out a carrier that the real crystal traps. It is a half-metal, with its gap in the majority spin.", "The crystal comes out as a metal with its U, which suits insulators: a U favours moments, and an order of charges or orbitals that would open a gap can be missed."]}}